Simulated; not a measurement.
{"formula": "LaHO", "space_group": "P4/nmm", "property": "band gap", "method": {"name": "HSE06, without phonons or spin–orbit coupling, but for the values that name the coupling", "program": "dft", "known_error": "In our tests on 150 semiconductors to which it gave 1 to 4 eV, HSE06 missed the measured gap by 0.3 eV on average, and was up to about 1 eV too narrow in ionic ones."}, "structure": {"origin_choice": 2, "cell": {"a": 8.074, "c": 5.713}, "sites": [["La", "2a", 0.75, 0.25, 0], ["La", "2c", 0.25, 0.25, 0.0581], ["La", "4e", 0, 0, 0.5], ["O", "8i", 0.25, 0.5139, 0.2588], ["H", "8i", 0.25, 0.0189, 0.7572]], "relaxed_in": "r²SCAN", "starting_structure": "a calculated one from the Materials Project"}, "values": {"band_gap_eV": 3.41, "gap_type": "indirect", "valence_top_at": "Z", "conduction_bottom_at": "Γ", "least_direct_gap_eV": 3.69, "least_direct_gap_at": "Γ", "band_gap_with_spin_orbit_eV": 3.41}, "ground_state": {"method": "r²SCAN", "program": "dft", "energy_above_hull_meV_per_atom": 0, "band_gap_eV": 2.77, "magnetic_order": "none"}, "notes_on_the_results": {"notes": ["Spin–orbit coupling doesn't change the gap in r²SCAN on this structure, and so is taken not to change HSE06's."]}, "run_times": {"this_property": ["HSE06 single point with band energies (24 atoms, 36 k-points, bands at 4 k-points): 34 s on 16 vCPUs (AMD EPYC).", "r²SCAN+SOC single point with band energies (24 atoms, 24 k-points, with a search for the band edges over many further k-points): 33 s on 16 vCPUs (AMD EPYC).", "Together these used 18 vCPU-minutes.", "Of these, the runs added for a study of the band edges with spin–orbit coupling (methods run: r²SCAN+SOC) used 8.8 vCPU-minutes.", "A calculation may also rest on runs that weren't added for it."]}}